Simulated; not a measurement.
{"formula": "VPd12Zn3", "space_group": "P4/mmm", "property": "magnetic ground state among collinear orders", "method": {"name": "r²SCAN", "program": "dft", "known_error": "On metals of V to Ni other than oxides and halides in our tests, it told rightly whether a magnet has a net moment or is an antiferromagnet in 82 of 96, made strong magnets' net moments 14% too large on average, and gave moments to 13 of 22 that have no magnetic order. Its competing phases and elements may have used any of our builds. Put on one zero, their energies agreed within 0.13 meV per atom in nine of ten, but about one magnetic run in fifty ended in another state."}, "notes": ["The moments are spins alone, and a site's is that within a sphere whose radius is about 0.4 of its atom's shortest bond.", "Plain r²SCAN's moments in the antiferromagnetic metals that we tested were about right where the measured ones are large, but 1 to 2 μB too high where those are about 2 μB or less. Plain r²SCAN also gives moments, small or large, to many metals that have no magnetic order."], "caution": "Some of these results are doubtful; see the notes after them.", "structure": {"cell": {"a": 3.858, "c": 15.597}, "sites": [["V", "1a", 0, 0, 0], ["Pd", "1c", 0.5, 0.5, 0], ["Pd", "1d", 0.5, 0.5, 0.5], ["Pd", "2h", 0.5, 0.5, 0.2481], ["Pd", "4i", 0, 0.5, 0.1224], ["Pd", "4i", 0, 0.5, 0.3748], ["Zn", "1b", 0, 0, 0.5], ["Zn", "2g", 0, 0, 0.252]], "relaxed_in": "r²SCAN", "starting_structure": "a calculated one from the Alexandria database"}, "values": {"magnetic_order": "antiferromagnetic", "kind_of_order_is_decided_in_this_method": true, "net_moment_μB_per_formula_unit": 0.0, "site_moments_μB": {"V": [1.49, -1.49]}, "list_of_orders": [{"order": "the ground state's order (spins opposed in all of the V–V pairs at 3.85 Å and all at 15.61 Å)", "energy_meV_per_magnetic_atom": -61}, {"order": "spins opposed in all of the V–V pairs at 3.85 Å and none at 15.61 Å", "energy_meV_per_magnetic_atom": -50}, {"order": "parallel spins (1.0 μB on V)", "energy_meV_per_magnetic_atom": 0}, {"order": "spins opposed in none of the V–V pairs at 3.85 Å and all at 15.61 Å (1.0 μB on V)", "energy_meV_per_magnetic_atom": 3.8}]}, "ground_state": {"method": "r²SCAN", "program": "dft", "energy_above_hull_meV_per_atom": 37}, "notes_on_the_results": {"notes": ["By their coarse meshes of k-points, the list's energies can be several meV off.", "Spins are opposed in all of the V–V pairs at 3.86 Å and in none at 5.46 Å. The spins form alternating (111) layers, 2.7 Å apart.", "This is the lowest state found from seven collinear starts. The list's distances and energies, per V, are from rougher runs with fewer k-points, on the structure relaxed from parallel spins. With the two compared states relaxed and with the full k-points, this state lies 63 meV per V below parallel spins. The list leaves out further states, from +12.1 up."]}}